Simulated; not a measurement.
{"formula": "YMg3Ag2", "space_group": "P6/mmm", "property": "electric field gradients and quadrupole couplings", "method": {"name": "r²SCAN", "program": "dft", "known_error": "In our tests on 74 crystals, 83 quadrupole couplings of various elements lay typically 10% from the measured ones, and within 25% four times in five, though small ones can be far off."}, "notes": ["The gradients are for atoms at rest. Vzz is the tensor's principal value of largest size. A coupling is the size of eQVzz/h, for the isotope's tabulated quadrupole moment Q (Stone, IAEA, INDC(NDS)-0833, 2021)."], "caution": "Some of these results are doubtful; see the notes after them.", "structure": {"cell": {"a": 5.706, "c": 4.602}, "sites": [["Y", "1a", 0, 0, 0], ["Mg", "3g", 0.5, 0, 0.5], ["Ag", "2c", "1/3", "2/3", 0]], "relaxed_in": "r²SCAN", "starting_structure": "a calculated one from the Alexandria database"}, "values": {"sites": {"Y": {"Vzz_1e21_V_per_m2": 1.98, "asymmetry": 0.0}, "Mg": {"Vzz_1e21_V_per_m2": 1.31, "asymmetry": 0.42, "Vzz_axis": "at right angles to c", "isotope": "25Mg", "quadrupole_coupling_size_MHz": 6.3, "highest_NQR_line_MHz": 1.83}, "Ag": {"Vzz_1e21_V_per_m2": -2.9, "asymmetry": 0.0}}}, "ground_state": {"method": "r²SCAN", "program": "dft", "energy_above_hull_meV_per_atom": 45, "magnetic_order": "none"}, "notes_on_the_results": {"notes": ["At Y and Ag, a coarser mesh of k-points may change the gradient by up to a quarter, or by 0.04 × 10²¹ V/m² where it is small."]}, "run_times": {"this_property": ["r²SCAN single point with electric field gradients (6 atoms, 4,050 k-points): 8 s on 16 vCPUs (AMD EPYC).", "r²SCAN single point with electric field gradients (6 atoms, 1,694 k-points): 12 s on 4 vCPUs (AMD EPYC).", "Together these used 2.9 vCPU-minutes."]}}